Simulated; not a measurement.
{"formula": "CoIn", "space_group": "P6/mmm", "property": "magnetic moments under pressure", "method": {"name": "r²SCAN, from cells of slightly less and more volume with the shape and atoms relaxed, at 0 K", "program": "dft", "known_error": "In our tests of r²SCAN on three strongly magnetic metals, the net moment's fall with pressure was within 12% of the measured one in two of them, but three times too small in YFe₂, and in 29 crystals whose d ln m/d ln V was 1 or more, another meta-GGA found no magnetic order in half, and typically differed by a factor of two in the rest."}, "notes": ["The remaining notes are on the crystal's structure and ground state.", "r²SCAN puts the magnetic metals Cr, Fe and Co too low in energy beside many of their compounds, so one that has been made can seem unstable, most of all where that element is among its competing phases.", "r²SCAN can give a metal moments that are too large, or that the real one lacks, and can choose the wrong order."], "structure": {"cell": {"a": 5.207, "c": 4.535}, "sites": [["Co", "3f", 0.5, 0, 0], ["In", "1a", 0, 0, 0], ["In", "2d", "1/3", "2/3", 0.5]], "relaxed_in": "r²SCAN", "starting_structure": "a calculated one from the Alexandria database"}, "values": {"log_moment_slope_with_log_volume": 0.63, "hydrostatic_bulk_modulus_GPa": 101}, "ground_state": {"method": "r²SCAN", "program": "dft", "energy_above_hull_meV_per_atom": 25, "magnetic_order": "ferromagnetic"}, "notes_on_the_results": {"notes": ["With 2% less and more volume (steps of 0.02 in ln V), and the shape and atoms relaxed, in the same magnetic order, the pressure changes by +2.12 and −1.93 GPa, which is a bulk modulus of 101 GPa. Each 1% of volume changes a by 0.30% and c by 0.40%.", "The integral of the spin density's size, which is 0.96 μB per atom, changes by −1.29% when squeezed and by +1.23% when stretched, so d ln m/d ln V is 0.63. The net moment changes by −0.014 and +0.012 μB per formula unit."]}, "run_times": {"this_property": ["r²SCAN relaxation in a fixed cell, 5 runs (6 atoms, 1,100 k-points, spin-polarised, 1 step): 12 to 22 s each on 16 vCPUs (Intel Xeon), summing to 79 s."]}}